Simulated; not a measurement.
{"formula": "LuZn3GaO6", "space_group": "R3m", "property": "electric field gradients and quadrupole couplings", "method": {"name": "r²SCAN", "program": "dft", "known_error": "In our tests on 74 crystals, 83 quadrupole couplings of various elements lay typically 10% from the measured ones, and within 25% four times in five, though small ones can be far off."}, "notes": ["The gradients are for atoms at rest. Vzz is the tensor's principal value of largest size. A coupling is the size of eQVzz/h, for the isotope's tabulated quadrupole moment Q (Stone, IAEA, INDC(NDS)-0833, 2021). A site's number counts its element's sites in the structure's order.", "Spin–orbit coupling is left out, which can move the gradients at and beside Lu. In our tests it moved some heavy elements' by next to nothing, and Bi's in Bi₂Se₃ by over half.", "The remaining notes are on the crystal's structure and ground state.", "The gap of an oxide of Zn, Cd, In or tetravalent Sn in r²SCAN is often half the real one."], "values": {"sites": {"Lu": {"Vzz_1e21_V_per_m2": 17.8, "asymmetry": 0.0, "isotope": "175Lu", "quadrupole_coupling_size_MHz": 1502, "highest_NQR_line_MHz": 322}, "Zn1": {"Vzz_1e21_V_per_m2": -1.07, "asymmetry": 0.0, "isotope": "67Zn", "quadrupole_coupling_size_MHz": 3.14, "highest_NQR_line_MHz": 0.943}, "Zn2": {"Vzz_1e21_V_per_m2": -1.18, "asymmetry": 0.0, "isotope": "67Zn", "quadrupole_coupling_size_MHz": 3.48, "highest_NQR_line_MHz": 1.04}, "Zn3": {"Vzz_1e21_V_per_m2": -0.019, "asymmetry": 0.0, "isotope": "67Zn", "quadrupole_coupling_size_MHz": 0.056, "highest_NQR_line_MHz": 0.017}, "Ga": {"Vzz_1e21_V_per_m2": -6.38, "asymmetry": 0.0, "Vzz_axis": "along c (towards a neighbouring O)", "isotope": "69Ga", "quadrupole_coupling_size_MHz": 26.4, "highest_NQR_line_MHz": 13.2}, "O1": {"Vzz_1e21_V_per_m2": -1.1, "asymmetry": 0.0, "isotope": "17O", "quadrupole_coupling_size_MHz": 0.68, "highest_NQR_line_MHz": 0.204}, "O2": {"Vzz_1e21_V_per_m2": -10.0, "asymmetry": 0.0, "isotope": "17O", "quadrupole_coupling_size_MHz": 6.19, "highest_NQR_line_MHz": 1.86}, "O3": {"Vzz_1e21_V_per_m2": 3.78, "asymmetry": 0.0, "isotope": "17O", "quadrupole_coupling_size_MHz": 2.34, "highest_NQR_line_MHz": 0.702}, "O4": {"Vzz_1e21_V_per_m2": 3.6, "asymmetry": 0.0, "isotope": "17O", "quadrupole_coupling_size_MHz": 2.23, "highest_NQR_line_MHz": 0.668}, "O5": {"Vzz_1e21_V_per_m2": 1.26, "asymmetry": 0.0, "isotope": "17O", "quadrupole_coupling_size_MHz": 0.778, "highest_NQR_line_MHz": 0.233}, "O6": {"Vzz_1e21_V_per_m2": 1.23, "asymmetry": 0.0, "isotope": "17O", "quadrupole_coupling_size_MHz": 0.762, "highest_NQR_line_MHz": 0.229}}}, "structure": {"cell": {"a": 3.328, "c": 41.114}, "sites": [["Lu", "3a", 0, 0, 0], ["Zn", "3a", 0, 0, 0.136], ["Zn", "3a", 0, 0, 0.2591], ["Zn", "3a", 0, 0, 0.7408], ["Ga", "3a", 0, 0, 0.8642], ["O", "3a", 0, 0, 0.0881], ["O", "3a", 0, 0, 0.1973], ["O", "3a", 0, 0, 0.3065], ["O", "3a", 0, 0, 0.6932], ["O", "3a", 0, 0, 0.8165], ["O", "3a", 0, 0, 0.9115]], "relaxed_in": "r²SCAN", "starting_structure": "a calculated one, made by putting other elements into a structure from the Materials Project or the Crystallography Open Database and relaxing it with the learned potential PET-OMat"}, "ground_state": {"method": "r²SCAN", "program": "dft", "energy_above_hull_meV_per_atom": 33, "magnetic_order": "none"}, "notes_on_the_results": {"notes": ["By Löwdin's projections, Ga's p orbital along the axis of Vzz holds 0.47 electrons, and the two across it 0.42 each on average. These counts move charge from anions to cations, so they compare only between sites with like neighbours, and to about 0.03 electron. In our tests an imbalance of under 0.2 electron followed the gradient poorly."]}, "run_times": {"this_property": ["r²SCAN single point with electric field gradients (11 atoms, 361 k-points): 37 s on 4 vCPUs (Intel Xeon).", "r²SCAN single point (11 atoms, 361 k-points): 39 s on 4 vCPUs (Intel Xeon).", "Together these used 5.1 vCPU-minutes."]}}